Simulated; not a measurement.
{"formula": "LaYCuAg", "space_group": "F-43m", "property": "optical response and colour of a metal", "method": {"name": "r²SCAN", "program": "dft", "known_error": "In our tests on 21 metals, its reflectance near 633 nm missed the measured one by 4 percentage points in the median, but by 19 to 28 in copper, TiN and AuAl₂, and in an earlier test by 38 in VN."}, "notes": ["The spectrum is that of independent particles, without local fields or spin–orbit coupling. The free electrons' damping isn't calculated, but taken as 0.1 eV. The transitions between bands are smeared by 0.1 eV, and their lifetimes, which would smooth peaks and dips, are left out.", "A reflectance is a flat surface's at normal incidence, and the colour is that of its mirror reflection in daylight. They and ε are means over polarisations. The film is free-standing and has that mean ε, and the sunlight is AM1.5G. The sphere is far smaller than the wavelength, and a value for a range is a mean over photon energy. The dip is the lowest clear local minimum from 390 to 750 nm, and its place is only rough.", "r²SCAN puts the filled d bands of Cu and Ag too high, so any transitions from them begin too low, in a true metal by some tenths of an eV. r²SCAN misplaces the f levels of La, so the transitions from or to them are unreliable.", "The lowest plasmon is taken as the first energy at which ε₁ rises through zero with an ε₂ under 2, or under 5 if that zero is sharp. The strongest peak of energy loss can lie far higher."], "structure": {"cell": {"a": 7.307}, "sites": [["La", "4a", 0, 0, 0], ["Y", "4b", 0.5, 0.5, 0.5], ["Cu", "4c", 0.25, 0.25, 0.25], ["Ag", "4d", 0.75, 0.75, 0.75]], "relaxed_in": "r²SCAN", "starting_structure": "a calculated one from the Alexandria database"}, "values": {"unscreened_plasma_energy_of_free_electrons_eV": 4.77, "lowest_plasmon_eV": 4.98, "interband_onset_eV": null, "width_of_clear_window_above_plasmon_eV": 0.0, "reflectance_percent": {"450 nm": 47, "550 nm": 34, "633 nm": 56, "650 nm": 56}, "permittivity_at_633_nm": {"ε1": -5.1, "ε2": 8.6}, "dip_in_reflectance": {"wavelength_nm": 520, "reflectance_percent": 33}, "interband_ε2": {"0.5 eV": 48, "0.75 eV": 44, "1 eV": 32, "1.25 eV": 16, "1.5 eV": 11, "2 eV": 7.5, "3 eV": 8.0, "5 eV": 4.7}, "plasmonic_quality_−ε1/ε2_at_633_nm": 0.59, "colour_CIELAB": {"L*": 69, "a*": 19, "b*": -7, "C*": 21}, "sunlight_absorbed_by_an_opaque_piece_percent": 41, "daylight_through_a_10_nm_film_percent": 49, "absorption_of_a_small_sphere_in_water_um2_per_um3": {"400 to 700 nm": 25, "700 to 1350 nm": 7.5}, "mean_interband_ε2_from_800_to_2500_nm": 29}, "ground_state": {"method": "r²SCAN", "program": "dft", "energy_above_hull_meV_per_atom": 67, "magnetic_order": "none"}, "notes_on_the_results": {"notes": ["The mean ε₁ first rises through zero at 2.22 eV, but with an ε₂ of 6.7 that is too damped to count as a plasmon. The lowest zero that is sharp, or has little loss, is the plasmon at 4.98 eV.", "Up to 8 eV, the mean ε₂ of the transitions between bands has local peaks of 46 at 0.6 eV, 14 at 2.8 eV and 8.0 at 5.3 eV. It is already over 1 at 0.3 eV, the lowest energy that is looked at, so no onset is given. It is over 1 at the plasmon, so no clear window, in which it would stay under 1, opens there.", "Between 0.5 and 5 eV, a small sphere of it in water absorbs with its most prominent peak at 4.92 eV, where its cross-section for each volume is 78 μm² per μm³ and ε is −0.67 + 5.2i. The sphere's plasmon needs ε₁ near −3.5 and a small ε₂."]}, "run_times": {"this_property": ["r²SCAN single point with independent-particle optics (4 atoms, 9×9×9 k-mesh, 76 bands, k·p interpolation between the k-points): 38 s on 4 vCPUs (Intel Xeon)."]}}